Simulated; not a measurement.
{"formula": "CrOF", "space_group": "P2_1/m", "property": "Bader charges", "method": {"name": "r²SCAN+U (U = 1 eV on Cr), with Bader's analysis of the density", "program": "our DFT code", "known_error": "In our tests on over 100 crystals, our DFT code's and VASP's mean charges of an element differed by 0.01 e in the median, and by about 0.3 e at most, in perchlorates, where our DFT code's match a calculation with all the electrons."}, "notes": ["Sites are numbered by element in the order of the structure's list, and are given only where an element's atoms differ by 0.05 e or more.", "A Bader charge is not an oxidation state: in a salt it's usually smaller, and in an alloy it also counts how the atoms share the space.", "Our own script averages the atoms' charges, and gives any maximum of the density on a bond between two like atoms of a non-metal or metalloid to those atoms.", "The remaining notes are on the crystal's structure and ground state.", "In our tests on oxides, the gap in r²SCAN with a U missed measured ones by 0.5 eV on average, and was about as often too wide as too narrow.", "r²SCAN+U can choose the wrong magnetic order, or give one to a crystal that really has none."], "structure": {"cell": {"a": 7.623, "b": 2.993, "c": 12.726, "beta": 95.82}, "sites": [["Cr", "2e", 0.119, 0.25, 0.2408], ["Cr", "2e", 0.2277, 0.25, 0.6581], ["Cr", "2e", 0.6609, 0.25, 0.5423], ["Cr", "2e", 0.8364, 0.25, 0.9699], ["O", "2e", 0.0207, 0.25, 0.7285], ["O", "2e", 0.0285, 0.25, 0.0833], ["O", "2e", 0.2572, 0.25, 0.3719], ["O", "2e", 0.4117, 0.25, 0.5611], ["F", "2e", 0.2983, 0.25, 0.9826], ["F", "2e", 0.6743, 0.25, 0.2616], ["F", "2e", 0.7262, 0.25, 0.8186], ["F", "2e", 0.8666, 0.25, 0.4367]], "relaxed_in": "r²SCAN+U (U = 1 eV on Cr)", "starting_structure": "a calculated one from the Alexandria database"}, "values": {"mean_charges_e": {"Cr": 1.93, "O": -1.2, "F": -0.72}, "charges_of_unlike_sites_e": {"Cr1": 1.91, "Cr2": 1.98, "Cr3": 1.88, "Cr4": 1.93, "F1": -0.71, "F2": -0.69, "F3": -0.75, "F4": -0.74}, "mean_basin_volumes_Å3": {"Cr": 8.0, "O": 12.4, "F": 14.7}}, "ground_state": {"method": "r²SCAN+U", "program": "our DFT code", "energy_above_hull_meV_per_atom": 93, "magnetic_order": "ferrimagnetic"}, "notes_on_the_results": {"notes": ["The basins leave out 3% of the cell, where the density is under 0.001 electrons per bohr³.", "The remaining notes are on the crystal's structure and ground state.", "Another structure of this formula, one from the Materials Project in space group Pmmn, lies 58 meV per atom below the crystal."]}, "run_times": {"this_property": ["Our DFT code, r²SCAN+U single point with Bader charges (24 atoms, 140 k-points, spin-polarised): 40 s on 16 vCPUs (AMD EPYC)."]}}